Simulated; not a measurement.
{"formula": "Er4Ni2InGe4", "space_group": "C2/m", "property": "Bader charges", "method": {"name": "r²SCAN, with Bader's analysis of the density", "program": "our DFT code", "known_error": "In our tests on ten compounds of lanthanides with 4f in the core, our DFT code's charge on the lanthanide was 0.03 to 0.08 e higher than VASP's, and no other element's differed by more."}, "notes": ["Sites are numbered by element in the order of the structure's list, and are given only where an element's atoms differ by 0.05 e or more.", "A Bader charge is not an oxidation state: in a salt it's usually smaller, and in an alloy it also counts how the atoms share the space.", "Our own script averages the atoms' charges, and gives any maximum of the density on a bond between two like atoms of a non-metal or metalloid to those atoms.", "Electrons between the atoms, as in an electride, count as an atom's unless the density has a maximum there.", "The remaining notes are on the crystal's structure and ground state.", "Er is calculated as trivalent, with its 4f electrons held in the core, so their moment and levels are left out. Its PAW file is pslibrary's, regenerated with an added f projector that was set by agreement with VASP."], "structure": {"cell": {"a": 15.308, "b": 4.186, "c": 6.954, "beta": 108.71}, "sites": [["Er", "4i", 0.3443, 0, 0.062], ["Er", "4i", 0.407, 0, 0.6071], ["Ni", "4i", 0.2162, 0, 0.6474], ["In", "2a", 0, 0, 0], ["Ge", "4i", 0.0648, 0, 0.6629], ["Ge", "4i", 0.2039, 0, 0.2725]], "relaxed_in": "r²SCAN", "starting_structure": "a measured one from the Crystallography Open Database"}, "values": {"mean_charges_e": {"Er": 1.52, "Ni": -0.57, "In": -0.5, "Ge": -1.11}, "charges_of_unlike_sites_e": {"Ge1": -1.15, "Ge2": -1.07}, "mean_basin_volumes_Å3": {"Er": 16.2, "Ni": 15.2, "In": 26.8, "Ge": 22.2}}, "ground_state": {"method": "r²SCAN", "program": "our DFT code", "energy_above_hull_meV_per_atom": 0, "magnetic_order_without_4f_moments": "none"}, "run_times": {"this_property": ["Our DFT code, r²SCAN single point with Bader charges (11 atoms, 432 k-points): 34 s on 16 vCPUs (AMD EPYC)."]}}